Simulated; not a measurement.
{"formula": "ScGeF7", "space_group": "P2_1/m", "property": "electric field gradients and quadrupole couplings", "method": {"name": "r²SCAN", "program": "dft", "known_error": "In our tests on 74 crystals, 83 quadrupole couplings of various elements lay typically 10% from the measured ones, and within 25% four times in five, though small ones can be far off."}, "notes": ["The gradients are for atoms at rest. Vzz is the tensor's principal value of largest size. A coupling is the size of eQVzz/h, for the isotope's tabulated quadrupole moment Q (Stone, IAEA, INDC(NDS)-0833, 2021). A site's number counts its element's sites in the structure's order.", "The remaining notes are on the crystal's structure and ground state.", "The gap of a halide in r²SCAN is typically 25 to 35% too narrow, by our tests."], "values": {"sites": {"Sc": {"Vzz_1e21_V_per_m2": 3.02, "asymmetry": 0.44, "Vzz_axis": "at 83° to its shortest bond (to F)", "isotope": "45Sc", "quadrupole_coupling_size_MHz": 16.1, "highest_NQR_line_MHz": 3.37}, "Ge": {"Vzz_1e21_V_per_m2": -6.56, "asymmetry": 0.0, "isotope": "73Ge", "quadrupole_coupling_size_MHz": 31.1, "highest_NQR_line_MHz": 5.18}, "F1": {"Vzz_1e21_V_per_m2": 9.17, "asymmetry": 0.21}, "F2": {"Vzz_1e21_V_per_m2": 17.6, "asymmetry": 0.01}, "F3": {"Vzz_1e21_V_per_m2": 16.7, "asymmetry": 0.15}, "F4": {"Vzz_1e21_V_per_m2": 15.7, "asymmetry": 0.09}, "F5": {"Vzz_1e21_V_per_m2": 16.0, "asymmetry": 0.09}}}, "structure": {"cell": {"a": 5.544, "b": 5.267, "c": 7.853, "beta": 107.21}, "sites": [["Sc", "2e", 0.125, 0.25, 0.2005], ["Ge", "2e", 0.3429, 0.25, 0.7299], ["F", "2a", 0, 0, 0], ["F", "2e", 0.2697, 0.25, 0.4923], ["F", "2e", 0.4185, 0.25, 0.9614], ["F", "4f", 0.1073, 0.0031, 0.7077], ["F", "4f", 0.4206, 0.5091, 0.266]], "relaxed_in": "r²SCAN", "starting_structure": "a guess, made by putting other elements into another crystal's structure, and relaxing or resizing it with learned potentials"}, "ground_state": {"method": "r²SCAN", "program": "dft", "energy_above_hull_meV_per_atom": 0, "magnetic_order": "none"}, "run_times": {"this_property": ["r²SCAN single point with electric field gradients (18 atoms, 180 k-points): 9 s on 16 vCPUs (AMD EPYC)."]}}